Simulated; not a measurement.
{"property": "cleavage", "host": "CoSi2", "host_structure": "fluorite-type", "plane": "(1 1 0)", "series": ["The cleavage of fluorite-type CoSi2", "The cleavage of fluorite-type crystals on (1 1 0)"], "definition": "The work of separation is the energy to part the crystal at a cut, per unit area, and so is the sum of the two new faces' energies. The rigid one moves the two sides apart with no atom relaxed, and the traction is its slope with the opening. The cut is the one with the lowest relaxed work that was found in the plane's own cell, and the lowest work also counts any wider cell that was searched. Griffith's toughness is the stress intensity at which a sharp mode-I crack on this plane releases the lowest work, by anisotropic elasticity in plane strain. It is given as a range over the directions of the crack's front. It leaves out lattice trapping and plastic flow, so a ductile metal's real toughness is far higher. The z axis is the plane's normal, so a slab's upper face is (1 1 0).", "method": "r²SCAN in VASP 6.6.1 (a patched build), on 27 atoms that are 16.9 Å thick, in a cell of 3.76 × 5.31 Å, with about 12.5 Å of vacuum once they're apart. The learned potential PET-MAD ranked 3 cuts of the plane's own cell, and searched the lowest for other forms, in 92 relaxations from shakes and bursts of heat. It searched 3 doubled cells likewise, for reconstructions and stepped cuts, in 1002 more. r²SCAN then relaxed the starts that are listed, and every value and structure here is DFT's. No atom was added or removed, and a reconstruction of a longer period would be missed. Proposed forms in which a layer peels off were left out, since in a metastable crystal they begin another phase. So were clean faces on which the search's heat or hard shakes had put an atom on another element's site, or sunk one metal below another, which takes diffusion. The slab's middle, with 9 of its atoms, was held as in the crystal. The rest was relaxed on 48 k-points, and the energy is on 100 k-points, with Methfessel–Paxton smearing of 0.2 eV and, where its faces differ, a dipole correction. A relaxation had that only if the slab has a gap and its two vacuum levels differ by over 1 eV. The closed cell has the same points in the plane, and its cut was opened by lengthening its third vector, with fewer points along that as it opens, which can move the curve's tail by up to 3% of the work. All values are from plane waves to 600 eV and the PAW datasets Co_sv_GW and Si. Stresses were corrected for the basis's Pulay stress. Moments, parallel on each face, were tried on any d elements among the atoms that lose bonds. A magnetic state is given if it's over 4 meV lower, so where moments are just setting in, a traction can be too high by a few per cent of the peak. PBEsol, RPBE and r²SCAN+rVV10 repeated the key energies, and the traction at r²SCAN's peak, as single points on its structures, strained to their own lattices, but for r²SCAN+rVV10, which is on r²SCAN's. The other functionals had the starting moments of r²SCAN's magnetic states, and tried no others. Bader's charges are from critic2. Neighbours are listed out to 2.81 Å, or to 1.22 times the nearest one's distance if that is more, and gaps are those on the k-mesh. There is no spin–orbit coupling, zero-point motion or temperature.", "known_errors": "The main method missed its check against published measurements, most of them taken from abstracts or at second hand: Griffith's toughness was off by 64% (1.3 MPa√m) at the median of 12 measured planes of metallic crystals, and too low in 9, as plastic flow adds to the real one, and the order was right in 60% of the pairs whose measurements differ by over 30%. The plane of lowest toughness was one that is seen to cleave most readily in 36 of 47 crystals. In a sample of planes, a finer k-mesh or a thicker slab moved the work by under 1%, but by 3% where a face reconstructs deeply. Single points in a second code, our DFT code, on the same structures gave most works within 2%, and all within about 4%. With dispersion a slab still attracts its images: twice the vacuum raised such functionals' works by up to 0.013 J/m², which is 3% of a layered crystal's. A harder search of the wider cells was then added wherever a wider form competes, except in metallic elements, but such a plane may have a still lower one. The traction is that of the cut of the lowest rigid work, and on the learned potential another cut's peak is over 10% lower in 4% of planes.", "rigid_work_of_separation_J_per_m2": {"r2SCAN": 3.95, "PBEsol": 4.02, "RPBE": 3.14, "r2SCAN+rVV10": 4.45}, "relaxed_work_of_separation_J_per_m2": {"r2SCAN": 3.89, "PBEsol": 3.98, "RPBE": 3.09, "r2SCAN+rVV10": 4.38}, "agreement_on_the_lowest_work": "The methods span 1.29 J/m², or 34% of their mean size.", "peak_traction_GPa": {"r2SCAN": 31.4, "PBEsol": 30.7, "RPBE": 26.3, "r2SCAN+rVV10": 32.4}, "agreement_on_the_traction": "The methods span 6.1 GPa, or 20% of their mean size.", "opening_at_the_peak_r2SCAN_ang": 0.45, "Griffith_toughness_r2SCAN_MPa_sqrt_m": [0.92, 0.99], "stiffness_along_the_normal_r2SCAN_GPa": 319, "cut": {"bonds_broken_in_the_cell": "4 Co–Si of 2.30 Å, 4 Si–Si of 2.66 Å", "outermost_atoms": "1 Co + 2 Si on both faces", "gap_between_its_atomic_planes_ang": 1.88, "bonds_broken_per_nm2": 40.1, "rigid_work_per_broken_bond_r2SCAN_eV": 0.62}, "perfect_crystal_r2SCAN": {"space_group": "Fm-3m (225)", "conventional_cell_to_which_the_indices_refer": {"a_ang": 5.313}, "atoms": [{"element": "Co", "neighbours_ang": "8 Si at 2.300", "bader_charge_e": -1.22}, {"element": "Si", "neighbours_ang": "4 Co at 2.300, 6 Si at 2.656", "bader_charge_e": 0.61}]}, "rigid_opening_r2SCAN": {"columns": ["opening_ang", "energy_J_per_m2", "traction_GPa"], "rows": ["0 | 0.0 | 0.19", "0.15 | 0.152 | 18.9", "0.3 | 0.515 | 28.4", "0.45 | 0.969 | 31.4", "0.49 | 1.095 | 31.2", "0.6 | 1.436 | 30.7", "0.8 | 2.003 | 26.5", "1.05 | 2.589 | 20.8", "1.4 | 3.165 | 12.6", "1.9 | 3.579 | 5.43", "2.6 | 3.809 | 1.98", "3.6 | 3.914 | 0.59", "apart | 3.952 | –"]}, "starts_on_the_coarser_mesh_r2SCAN": [{"start": "the rigid cut", "work_J_per_m2": 3.89, "ended": "as the one given"}, {"start": "the rigid cut", "cut": {"bonds_broken_in_the_cell": "8 Co–Si of 2.30 Å, 4 Si–Si of 2.66 Å", "outermost_atoms": "2 Si on the upper face and 1 Co on the lower", "shape": "it shares one atomic plane's atoms between the sides"}, "work_J_per_m2": 6.76}, {"start": "the potential's lowest", "cut": {"bonds_broken_in_the_cell": "8 Co–Si of 2.30 Å, 4 Si–Si of 2.66 Å", "outermost_atoms": "2 Si on the upper face and 1 Co on the lower", "shape": "it shares one atomic plane's atoms between the sides"}, "work_J_per_m2": 4.37}, {"start": "a shake of the best", "work_J_per_m2": 3.89}, {"start": "the potential's lowest", "cells": 2, "work_J_per_m2": 3.89}], "relaxed_slab_r2SCAN": {"work_function_eV": 4.96, "outermost_atoms_of_either_face": [{"element": "Co", "depth_ang": 0.0, "moved_outwards_ang": 0.02, "moved_sideways_ang": 0.0, "neighbours_ang": "6 Si at 2.298", "bader_charge_e": -0.81}, {"element": "Si", "depth_ang": 0.1, "moved_outwards_ang": -0.08, "moved_sideways_ang": 0.01, "neighbours_ang": "1 Co at 2.259, 2 Co at 2.297, 2 Si at 2.593, 1 Si at 2.637, 1 Si at 2.676", "bader_charge_e": 0.37}, {"element": "Si", "depth_ang": 1.88, "moved_outwards_ang": 0.01, "moved_sideways_ang": 0.01, "neighbours_ang": "2 Co at 2.298, 2 Co at 2.307, 2 Si at 2.593, 1 Si at 2.636, 3 Si at 2.678", "bader_charge_e": 0.67}, {"element": "Co", "depth_ang": 1.92, "moved_outwards_ang": -0.02, "moved_sideways_ang": 0.0, "neighbours_ang": "2 Si at 2.259, 6 Si at 2.305", "bader_charge_e": -1.26}], "structure": {"cell_ang": [[3.757, 0.0, 0.0], [0.0, 5.313, 0.0], [0.0, 0.0, 27.5]], "atoms_ang": ["Co 1.878 2.656 6.231", "Si 0.000 -1.338 6.328", "Si -3.757 -9.288 6.328", "Co 3.757 5.313 8.148", "Si 1.878 1.339 8.116", "Si -1.878 -6.651 8.116", "Co 5.635 7.969 9.995", "Si 3.757 3.978 10.024", "Si 0.000 -3.978 10.024", "Co 7.513 10.625 11.885", "Si 5.635 6.641 11.885", "Si 1.878 -1.328 11.885", "Co 9.392 13.282 13.763", "Si 7.513 9.297 13.763", "Si 3.757 1.328 13.763", "Co 11.270 15.938 15.642", "Si 9.392 11.954 15.642", "Si 5.635 3.985 15.642", "Co 13.148 18.595 17.531", "Si 11.270 14.603 17.502", "Si 7.513 6.648 17.502", "Co 15.027 21.251 19.378", "Si 13.148 17.277 19.411", "Si 9.392 9.287 19.411", "Co 16.905 23.907 21.296", "Si 15.027 19.913 21.199", "Si 11.270 11.963 21.199"]}}, "run_times": ["r²SCAN relaxation of the crystal, in VASP (3 atoms): 308 s on 16 vCPUs (AMD EPYC).", "a search of cuts and their faces on the learned potential PET-MAD (27 atoms): 376 s on 16 vCPUs (Intel Xeon).", "r²SCAN relaxation of a slab, in VASP, 5 runs (27 to 54 atoms): 1,158 to 3,836 s each on 32 vCPUs (AMD EPYC, Intel Xeon).", "r²SCAN trial of moments, in VASP (27 atoms): 1,563 s on 32 vCPUs (AMD EPYC).", "r²SCAN relaxation of a slab, from a shake, in VASP (27 atoms): 2,094 s on 32 vCPUs (AMD EPYC).", "r²SCAN single point of a slab, in VASP, 4 runs (27 atoms): 506 to 1,959 s each on 32 vCPUs (AMD EPYC, Intel Xeon).", "r²SCAN single point of the closed cell, in VASP (27 atoms): 856 s on 32 vCPUs (AMD EPYC).", "r²SCAN single point of a partly opened cut, in VASP, 11 runs (27 atoms): 633 to 1,451 s each on 32 vCPUs (AMD EPYC, Intel Xeon).", "PBEsol relaxation of the crystal, in VASP (3 atoms): 21 s on 16 vCPUs (AMD EPYC).", "PBEsol single point of the closed cell, in VASP (27 atoms): 574 s on 32 vCPUs (AMD EPYC).", "PBEsol single point of a slab, in VASP, 2 runs (27 atoms): 447 to 462 s each on 32 vCPUs (AMD EPYC).", "PBEsol single point of a partly opened cut, in VASP (27 atoms): 520 s on 32 vCPUs (AMD EPYC).", "RPBE relaxation of the crystal, in VASP (3 atoms): 29 s on 16 vCPUs (AMD EPYC).", "RPBE single point of the closed cell, in VASP (27 atoms): 413 s on 32 vCPUs (AMD EPYC).", "RPBE single point of a slab, in VASP, 2 runs (27 atoms): 420 to 480 s each on 32 vCPUs (AMD EPYC).", "RPBE single point of a partly opened cut, in VASP (27 atoms): 597 s on 32 vCPUs (AMD EPYC).", "r²SCAN+rVV10 single point of the closed cell, in VASP (27 atoms): 782 s on 32 vCPUs (AMD EPYC).", "r²SCAN+rVV10 single point of a slab, in VASP, 2 runs (27 atoms): 712 to 1,301 s each on 32 vCPUs (AMD EPYC, Intel Xeon).", "r²SCAN+rVV10 single point of a partly opened cut, in VASP (27 atoms): 1,019 s on 32 vCPUs (Intel Xeon).", "a search of faces in a wider cell on the learned potential PET-MAD, 7 runs (54 atoms): 632 to 2,018 s each on 16 vCPUs (AMD EPYC).", "r²SCAN phonons and stiffness of the unstrained crystal, in VASP (24 atoms): 2,444 s on 32 vCPUs (AMD EPYC)."]}